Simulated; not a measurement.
{"formula": "C18H10Cl2", "space_group": "P-1", "property": "band gap", "method": {"name": "HSE06, without phonons or spin–orbit coupling, but for the values that name the coupling", "program": "dft", "known_error": ""}, "notes": ["Coordinates of k are in the reciprocal axes of the conventional cell."], "values": {"band_gap_eV": 1.69, "gap_type": "indirect, but nearly direct", "valence_top_at": "zone-boundary point k = (0, 0.5, 0)", "conduction_bottom_at": "Γ", "least_direct_gap_eV": 1.72, "least_direct_gap_at": "zone-boundary point k = (0, 0.5, 0)", "band_gap_with_spin_orbit_eV": 1.69}, "structure": {"cell": {"a": 3.744, "b": 8.532, "c": 19.416, "alpha": 92.75, "beta": 91.16, "gamma": 99.72}, "sites": [["C", "2i", -0.0083, 0.4952, 0.404], ["C", "2i", 0.0286, 0.4349, 0.021], ["C", "2i", 0.0365, 0.4487, 0.5271], ["C", "2i", 0.0853, 0.3477, 0.3859], ["C", "2i", 0.0993, 0.722, 0.0034], ["C", "2i", 0.1187, 0.2908, 0.3167], ["C", "2i", 0.1302, 0.3002, 0.5094], ["C", "2i", 0.1546, 0.2481, 0.4411], ["C", "2i", 0.2114, 0.474, 0.0854], ["C", "2i", 0.2145, 0.1456, 0.3027], ["C", "2i", 0.2496, 0.0967, 0.4237], ["C", "2i", 0.2787, 0.7567, 0.0669], ["C", "2i", 0.2799, 0.0465, 0.3567], ["C", "2i", 0.337, 0.6298, 0.1102], ["C", "2i", 0.3606, 0.1742, 0.804], ["C", "2i", 0.4111, 0.9167, 0.0907], ["C", "2i", 0.4112, 0.0494, 0.847], ["C", "2i", 0.4816, 0.3295, 0.8246], ["H", "2i", 0.0594, 0.8191, 0.9718], ["H", "2i", 0.0676, 0.3648, 0.2751], ["H", "2i", 0.1875, 0.2241, 0.5498], ["H", "2i", 0.2205, 0.1451, 0.7544], ["H", "2i", 0.2416, 0.1045, 0.2497], ["H", "2i", 0.2975, 0.022, 0.4653], ["H", "2i", 0.3063, 0.927, 0.8302], ["H", "2i", 0.3555, 0.9314, 0.3443], ["H", "2i", 0.3662, 1.0117, 0.058], ["H", "2i", 0.4395, 0.424, 0.7917], ["Cl", "2i", 0.0929, 0.383, 0.6614], ["Cl", "2i", 0.2863, 0.3193, 0.1358]], "relaxed_in": "r²SCAN+rVV10", "starting_structure": "a measured one from the Crystallography Open Database"}, "ground_state": {"method": "r²SCAN+rVV10", "program": "dft", "energy_above_hull_meV_per_atom": 172, "band_gap_eV": 1.22, "magnetic_order": "none"}, "notes_on_the_results": {"notes": ["Spin–orbit coupling doesn't change the gap in r²SCAN on this structure, and so is taken not to change HSE06's.", "The remaining notes are on the crystal's structure and ground state.", "Its volume ends 6% smaller than in the measured structure from which it began. The calculation leaves out thermal and zero-point expansion."]}, "run_times": {"this_property": ["HSE06 single point with band energies (60 atoms, 18 k-points, bands at 6 k-points): 44 s on 32 vCPUs (Intel Xeon).", "r²SCAN single point, 2 runs (60 atoms): 9 s (18 k-points) and 11 s (72 k-points) on 16 vCPUs.", "r²SCAN single point with band energies, 2 runs (60 atoms, 18 k-points): 12 s (bands at 47 k-points) and 32 s (bands at 93 k-points) on 16 vCPUs.", "r²SCAN+SOC single point with band energies (60 atoms, 18 k-points, with a search for the band edges over many further k-points): 20 s on 16 vCPUs (AMD EPYC).", "Together these used 46 vCPU-minutes.", "Of these, the runs added for a study of the band edges with spin–orbit coupling (methods run: r²SCAN, r²SCAN+SOC) used 22 vCPU-minutes.", "A calculation may also rest on runs that weren't added for it."]}}